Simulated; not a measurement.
{"formula": "PdSb2O6", "space_group": "P-31m", "property": "orbital make-up of the electronic states", "method": {"name": "r²SCAN, with Löwdin's projections of the states", "program": "our DFT code", "known_error": "In our tests on 61 crystals, our DFT code and VASP agreed within 0.05 eV on a centre and 1 point on a share nine times in ten, but another choice of orbitals often changes a share by 10 to 60% of itself, and typically moves a centre by 0.1 eV, or by 0.3 for an early metal's d and 0.7 for a metal's p."}, "notes": ["Our DFT code projects the states on free atoms' orbitals, made orthogonal by Löwdin's method, and our own script averages over energy, so counts and shares are approximate.", "A shell's centre is the mean energy of the middle 80% of its filled states, over all its element's atoms, and its marks are the means around their 10% and 90% points. Its count includes its share of the bonds, so a formally empty shell has one too.", "What a shell has below the lowest energy that is counted, as in the 2s bands of N, O and F, is left out, so its count can be short.", "Energies are from the valence-band top, and states are counted down to −12 eV, or −17 for Sb 5s. A shell may have gaps between its marks, so its centre is a mean and needn't be a level. Weight in a distant band can pull a mark far out, and the centre too.", "The shares of the highest filled and the lowest empty state are means over any states that are degenerate with them. Those within 0.3 eV can differ, since a flatter band nearby can outweigh that state.", "The rest of the states lies in shells that aren't named, such as most elements' outer s, or in no orbital, as between the atoms. Most metals' empty p shells aren't projected on, so their neighbours' counts and shares take in part of that weight.", "These states are calculated without spin–orbit coupling, which would split Sb 5p.", "The remaining notes are on the crystal's structure and ground state.", "r²SCAN can choose the wrong magnetic order, or give one to a crystal that really has none."], "caution": "The crystal's structure or ground state is in some doubt; see the notes after the results.", "structure": {"cell": {"a": 5.254, "c": 4.631}, "sites": [["Pd", "1a", 0, 0, 0], ["Sb", "2d", "1/3", "2/3", 0.5], ["O", "6k", 0.3616, 0, 0.2691]], "relaxed_in": "r²SCAN", "starting_structure": "a calculated one, made by putting other elements into a structure from the Materials Project or the Crystallography Open Database and relaxing it with the learned potential PET-OMat"}, "values": {"filled_shells": {"Pd 4d": {"electrons_per_atom": 8.4, "centre_eV": -1.67, "lower_mark_eV": -4.4, "upper_mark_eV": -0.3}, "Sb 5s": {"electrons_per_atom": 0.7, "centre_eV": -8.65, "lower_mark_eV": -9.7, "upper_mark_eV": -6.7}, "Sb 5p": {"electrons_per_atom": 1.1, "centre_eV": -5.25, "lower_mark_eV": -6.3, "upper_mark_eV": -3.0}, "O 2p": {"electrons_per_atom": 5.0, "centre_eV": -3.27, "lower_mark_eV": -6.6, "upper_mark_eV": -1.0}}, "shares_within_0.3_eV_of_the_valence_band_top_percent": {"O 2p": 48, "Pd 4d": 46, "Sb 5p": 1, "the rest": 5}, "shares_within_0.3_eV_of_the_conduction_band_bottom_percent": {"Pd 4d": 67, "O 2p": 22, "Sb 5s": 2, "Sb 5p": 1, "the rest": 8}, "shares_of_the_highest_filled_state_percent": {"O 2p": 50, "Pd 4d": 44, "Sb 5p": 1, "the rest": 5}, "shares_of_the_lowest_empty_state_percent": {"Pd 4d": 65, "O 2p": 18, "Sb 5s": 4, "Sb 5p": 2, "the rest": 10}}, "ground_state": {"method": "r²SCAN", "program": "our DFT code", "energy_above_hull_meV_per_atom": 15, "magnetic_order": "antiferromagnetic"}, "notes_on_the_results": {"notes": ["The remaining notes are on the crystal's structure and ground state.", "The crystal lies 15 meV per atom above another structure of this formula, one built by analogy with a form of NiSb₂O₆, in space group P4_2/mnm.", "Without a U, the gap in r²SCAN of a compound with moments on an open d shell can be several times too narrow."]}, "run_times": {"this_property": ["Our DFT code, r²SCAN single point with density of states (18 atoms, 108 k-points, 864-point k-mesh for the density of states, spin-polarised): 24 s on 16 vCPUs (AMD EPYC)."]}}